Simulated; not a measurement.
{"fragment": "IrCl", "formula": "IrCl", "face": "IrAl(110)", "about": "Part of a network of reactions for the thermal atomic layer deposition of IrAl on itself. The slab was cut from the crystal at rev-vdW-DF2's lattice (a = 3.006 Å), and is 6.5 Å thick, with its lowest 50% of atoms held and Al and Ir outermost. In rev-vdW-DF2 it had the lowest surface energy, by only 1 to 3%, of 8 endings of 5 low-index faces that aren't polar, each in its smallest cell, at chemical potentials midway between those of the film's equilibria with its two neighbouring solids. In rev-vdW-DF2's tests of this slab with Cl, CO and an adatom, a finer k-mesh than the energies' moved an energy of adsorption by up to 0.04 eV (2.2%), a wider cell (where the site was the same) by 0.02 eV (1.0%), and more held layers by 0.08 eV (4.1%), where the percentages are of those energies' mean size.", "method": "Plane-wave PAW DFT. rev-vdW-DF2 made the structures and vibrations, from starts that learned potentials proposed, and r²SCAN+rVV10, optB88-vdW and RPBE are single points on those structures. optB88-vdW is close kin to rev-vdW-DF2, so their agreement shows little, and RPBE has no dispersion, so it binds large fragments too weakly. A star marks what is adsorbed. Each fragment is alone in its cell on a clean face, where a film that grows is crowded and rough. Energies are electronic, with no zero-point energy unless they say so. The slab is Al32Ir32, with its lowest 32 atoms held, in a cell of 1.02 nm² by 22.5 Å, with a dipole correction. Its k-mesh is 2×2 shifted for structures and 3×3 for energies, which are extrapolated from a Gaussian smearing of 0.2 eV. Each energy had a search for lower electronic states. rev-vdW-DF2's also tested for a magnet, and the other methods have spin only where it found one. Free molecules and solids were relaxed in rev-vdW-DF2 too, in cells and meshes of their own, and each method has one cutoff for them and the slab. Atoms count as bonded within 1.22 times the sum of their covalent radii plus 0.1 Å, and hollows of different stacking aren't told apart. Wavenumbers are with the slab held still, so by the reduced mass the stretch of a bond to one of its atoms is too low, by up to about half where that atom is much the lighter.", "search": "The learned potential PET-MAD relaxed 40 starts, which were made by docking it at random sites. It then tried 16 changes to the lowest. Another learned potential relaxed 48 more starts. DFT relaxed 3 of the proposed structures.", "known_errors": ["Against 9 binding energies of H, O and small molecules on Ru, Rh and Ir, derived from measurements, the mean absolute error was 0.33 eV (29% of the mean size) in rev-vdW-DF2, 0.49 (43%) in r²SCAN+rVV10, 0.33 (29%) in optB88-vdW and 0.29 (25%) in RPBE. In rev-vdW-DF2, all of them were too strong. RPBE's error is mostly that of NH₃ and two alkanes, which it binds too weakly or not at all. In rev-vdW-DF2, 7 differences between them of over 0.2 eV (0.61 on average) were 25% off, and 100% had the right sign. So rev-vdW-DF2 missed our pass mark (0.2 eV and 25%, with differences under 50% off and 85% right in sign). Trends between faces are barely tested. No measured case had a halogen, a precursor or a large ligand, or was on Mo or a compound.", "In all 26 whole reactions that were checked against tabulated enthalpies (of metal halides, carbonyls and RuO₄), all four methods put the way from the gaseous precursor to the film too far uphill, by a mean 1.6 to 1.9 eV a molecule (47% to 57% of the mean size). Their spread doesn't show this error, and how it's shared among the steps is unknown.", "A random 75 early fragments were searched again, about three times as hard and from another seed. In rev-vdW-DF2 that found a state over 0.1 eV lower (3% of a mean formation energy) in 6 of them, by at most 0.8 eV. The larger ones among them had had about 50 to 65 starts on PET-MAD, where later ones have 112."], "first_starts_that_became_something_else_on_PET-MAD": {"Ir* + Cl*": 11}, "formation_energy_eV": {"reaction": "Ir(solid) + HCl(g) → IrCl* + 0.5 H2(g)", "rev-vdW-DF2": 0.13, "r²SCAN+rVV10": 0.11, "optB88-vdW": -0.04, "RPBE": 0.21, "range": "0.25 eV, 204% of their mean size (0.17 eV without RPBE)", "signs": "differ"}, "in_rev-vdW-DF2": {"bonded": "Ir to 2 Al and 2 Ir", "bonds_to_the_slab_Å": {"Ir1–Al(s)": [2.36, 2.36], "Ir1–Ir(s)": [2.64, 2.64]}, "own_bonds_Å": {"Ir1–Cl2": 2.21}, "bader_charge_e": -1.2, "bader_charges_e": {"Ir1": -0.82, "Cl2": -0.38}, "work_function_eV": {"clean": 5.22, "with_it": 5.64}, "d_band_centre_of_the_bonded_atoms_when_clean_eV": -1.69, "largest_move_of_a_slab_atom_Å": 0.33, "wavenumbers_cm-1": "41 51 100 133 149 380", "poses_and_their_eV_above_it_on_the_structures_mesh": [["Ir to 2 Al and 2 Ir", 0.0], ["Ir to 1 Al and 2 Ir", 0.34], ["Ir to 2 Al and 2 Ir; Cl to 1 Ir", 0.56]], "structure_Å": "Ir1 0.00 0.00 1.47; Cl2 0.00 0.00 3.68; Al(s) -1.06 -1.49 -0.03; Al(s) 1.06 1.49 -0.03; Ir(s) -1.68 1.19 -0.18; Ir(s) 1.68 -1.19 -0.19"}, "run_times": ["a search for a fragment's poses with the learned potential PET-MAD (66 atoms): 179 s on 16 vCPUs (Intel Xeon).", "relaxations with a learned potential, and not DFT (66 atoms): 4 s on one shared H100.", "rev-vdW-DF2 relaxation of a slab, 4 runs (64 to 66 atoms): 18 to 139 s each on 16 vCPUs (AMD EPYC, Intel Xeon).", "rev-vdW-DF2 single point on a slab, with a search for lower electronic states, 3 runs (64 to 66 atoms): 18 to 202 s each on 16 vCPUs (AMD EPYC, Intel Xeon).", "r²SCAN+rVV10 single point on a slab, with a search for lower electronic states, 2 runs (64 to 66 atoms): 67 to 157 s each on 16 vCPUs (AMD EPYC).", "optB88-vdW single point on a slab, with a search for lower electronic states, 2 runs (64 to 66 atoms): 24 to 120 s each on 16 vCPUs (AMD EPYC, Intel Xeon).", "RPBE single point on a slab, with a search for lower electronic states, 2 runs (64 to 66 atoms): 18 s each on 16 vCPUs (AMD EPYC).", "rev-vdW-DF2 force constants of an adsorbate by finite differences in the DFT code (66 atoms): 87 s on 16 vCPUs (AMD EPYC)."]}